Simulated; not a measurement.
{"material": "amorphous Si₇₃La₁₅Ba₁₂ oxide", "family": "silicate glasses and oxynitrides", "design": {"base": "Si", "second": "La", "second_percent": 15, "third": "Ba", "third_percent": 12, "fourth": null, "fourth_percent": 0, "nitrogen": 0}, "nominal_atomic_percent": {"Ba": 4.28, "La": 5.35, "O": 64.35, "Si": 26.02}, "method": "One cell of this glass, which learned potentials quenched from the melt and DFT then relaxed. One cell's values scatter about the glass's. Springs kept the hot anions from pairing. So fast a quench leaves more disorder than a real glass has, and the composition may really crystallise or unmix. VASP then calculated the cells in r²SCAN+rVV10 at one k-point, without spin. A cell counts as relaxed if no force is over 0.15 eV/Å. A learned potential proposes how the ions follow a strain or a field, and directions in which it slides are pinned. That can leave one cell's modulus a fifth too high. The moduli are Voigt's averages, an upper bound. Neighbours are counted within 1.32 times the cation's usual distance to its three nearest anions, and their means are over the cations. The mean bond length averages each kind of bond's median. The formation energy is from the elements' crystals and molecules, whose runs had their own cutoff and k-meshes, with no correction. The electrons' responses are plain r²SCAN's. The spectrum is of independent electrons on a finer mesh, with the empty bands raised by HSE06's shift. Tauc's line is fitted where α is 30,000 to 200,000 per cm, and no gap is given where it ends well below the cells' lowest transitions. The index is at 633 nm, from ε∞ in a finite field, with that spectrum's dispersion.", "check_against_measurements": {"summary": "Against measurements on dense films and bulk glasses of oxides and oxynitrides, this method's mean error, and its root-mean-square error in a change, were: density 1% low and 5% (45 cases); Young's modulus 18% low and 21% (29 cases); index 1% high and 3% (34 cases); dielectric constant κ 3% low and 37% (76 cases); Tauc gap 13% low and 23% (31 cases, and 1 with no value). Over amorphous materials of all sorts, they were 1% high and 2% for 50 bond lengths, and 1% high and 13% for 53 coordination numbers. No formation energy or thermal conductivity was compared.", "properties": {"density": {"bar": "met", "least_change_taken_as_resolved": "12%"}, "Young's modulus": {"bar": "missed, with an error in a change of 21% (23% among films), against a bar of 11% and 64% for predicting no change", "least_change_taken_as_resolved": "26%"}, "refractive index": {"bar": "missed, with an error in a change of 4.1% among films, against a bar of 3.5% and 19% for predicting no change", "least_change_taken_as_resolved": "7%"}, "dielectric constant κ": {"bar": "missed, with an error in a change of 37% (45% among films), against a bar of 15% and 90% for predicting no change", "least_change_taken_as_resolved": "57%"}, "Tauc gap": {"bar": "missed, with an error in a change of 23%, against a bar of 9% and 39% for predicting no change", "least_change_taken_as_resolved": "26%"}, "mean bond length": {"bar": "missed, with an error in a change of 2.7% among films, against a bar of 2% and 22% for predicting no change", "least_change_taken_as_resolved": "4%"}, "mean coordination number": {"bar": "missed, with an error in a change of 13% (15% among films), against a bar of 10% and 69% for predicting no change", "least_change_taken_as_resolved": "17%"}}}, "atoms_in_the_cell": {"Ba": 4, "La": 6, "O": 65, "Si": 26}, "density_g_per_cm3": 3.654, "youngs_modulus_gpa": 67.554, "mean_coordination": 5.0, "mean_bond_length_angstrom": 2.057, "formation_energy_ev_per_atom": -3.161, "bulk_modulus_gpa": 50.902, "shear_modulus_gpa": 26.413, "failures": [], "structure_from_the_learned_potential": {"cubic_cell_side_angstrom": 11.316, "positions_angstrom": {"Ba": [[10.637, 7.424, 9.377], [2.789, 9.549, 8.881], [4.935, 0.884, 0.026], [7.888, 7.326, 2.041]], "La": [[3.374, 0.188, 3.802], [6.129, 8.173, 9.083], [9.183, 10.916, 10.308], [10.843, 10.872, 3.985], [8.835, 3.837, 4.117], [0.045, 6.376, 3.134]], "O": [[1.242, 9.288, 4.776], [6.895, 2.043, 8.937], [7.804, 2.099, 6.462], [5.235, 9.859, 7.515], [8.174, 9.432, 8.518], [3.05, 0.177, 6.19], [4.308, 2.942, 9.361], [2.009, 7.472, 10.19], [6.936, 7.8, 4.264], [1.88, 3.317, 10.123], [10.326, 8.757, 2.734], [4.3, 7.29, 4.121], [11.119, 3.326, 6.614], [0.401, 7.791, 0.89], [0.728, 9.003, 7.212], [6.078, 3.081, 0.191], [3.737, 5.444, 5.869], [3.057, 8.247, 1.248], [7.409, 2.012, 2.784], [9.067, 3.473, 8.256], [1.885, 5.947, 1.261], [9.35, 4.8, 2.003], [11.239, 10.396, 0.639], [6.158, 4.294, 2.502], [9.317, 5.217, 6.395], [5.459, 3.114, 7.12], [1.427, 0.129, 2.438], [7.373, 10.107, 6.018], [5.513, 8.454, 2.237], [7.499, 0.388, 0.535], [4.549, 6.919, 8.084], [2.852, 4.867, 8.202], [2.12, 3.373, 1.428], [9.257, 0.145, 2.488], [6.452, 4.626, 9.135], [0.049, 4.258, 4.168], [8.727, 4.473, 10.748], [5.094, 9.734, 4.725], [0.612, 1.519, 0.316], [11.042, 7.203, 5.662], [0.562, 0.404, 6.936], [3.176, 4.961, 3.318], [11.041, 5.269, 8.457], [4.675, 1.937, 2.785], [5.038, 9.178, 10.994], [11.055, 10.267, 9.07], [9.347, 8.741, 0.219], [4.207, 4.921, 0.853], [5.638, 0.712, 5.777], [4.208, 10.558, 1.901], [7.926, 6.733, 9.593], [10.32, 1.973, 4.485], [9.217, 2.333, 0.966], [1.581, 2.07, 5.189], [9.185, 6.3, 4.184], [2.322, 2.245, 7.778], [9.177, 0.84, 8.444], [8.676, 7.807, 6.575], [9.87, 10.181, 6.499], [1.832, 6.82, 4.541], [2.427, 11.013, 11.126], [2.265, 7.289, 6.928], [6.574, 5.694, 0.236], [6.238, 3.086, 4.691], [11.135, 4.01, 0.278]], "Si": [[8.309, 2.073, 8.044], [9.497, 6.708, 5.72], [7.482, 5.333, 10.193], [5.976, 2.761, 3.099], [5.749, 4.432, 0.896], [8.488, 9.404, 6.936], [11.188, 10.36, 7.486], [1.941, 1.22, 6.589], [1.199, 8.038, 5.833], [3.292, 6.115, 4.475], [1.253, 0.08, 0.806], [0.177, 2.927, 5.081], [5.516, 8.319, 3.906], [10.617, 8.991, 1.167], [6.232, 2.192, 6.045], [5.773, 10.397, 6.114], [1.102, 3.037, 0.181], [10.225, 4.346, 7.52], [9.566, 3.886, 0.68], [5.779, 3.223, 8.726], [3.374, 6.143, 7.318], [2.893, 4.76, 1.741], [2.804, 3.388, 8.812], [4.431, 9.14, 1.188], [8.311, 1.147, 1.688], [1.955, 7.398, 0.435]]}}, "structure_relaxed_by_dft": {"cubic_cell_side_angstrom": 11.273, "positions_angstrom": {"Ba": [[10.607, 7.388, 9.3], [2.784, 9.519, 8.815], [4.871, 0.883, 0.039], [7.851, 7.274, 2.037]], "La": [[3.343, 0.173, 3.818], [6.118, 8.151, 9.053], [9.161, 10.919, 10.291], [10.769, 10.812, 3.954], [8.793, 3.795, 4.179], [0.051, 6.342, 3.12]], "O": [[1.28, 9.308, 4.741], [6.887, 2.009, 8.883], [7.788, 2.132, 6.406], [5.226, 9.873, 7.521], [8.139, 9.436, 8.49], [3.062, 0.159, 6.236], [4.296, 2.935, 9.351], [2.001, 7.421, 10.118], [6.971, 7.86, 4.277], [1.864, 3.303, 10.116], [10.272, 8.678, 2.717], [4.37, 7.204, 4.202], [11.048, 3.294, 6.549], [0.375, 7.72, 0.855], [0.726, 8.998, 7.159], [6.095, 3.081, 0.141], [3.656, 5.365, 5.876], [3.025, 8.192, 1.243], [7.366, 2.012, 2.768], [9.062, 3.453, 8.245], [1.864, 5.889, 1.236], [9.258, 4.707, 2.042], [11.195, 10.33, 0.658], [6.121, 4.305, 2.457], [9.305, 5.236, 6.429], [5.429, 3.11, 7.105], [1.414, 0.141, 2.439], [7.339, 10.128, 5.995], [5.466, 8.389, 2.257], [7.401, 0.346, 0.526], [4.544, 6.914, 8.03], [2.843, 4.891, 8.245], [2.104, 3.315, 1.451], [9.182, 0.116, 2.457], [6.458, 4.607, 9.063], [0.11, 4.239, 4.131], [8.704, 4.485, 10.718], [5.045, 9.696, 4.742], [0.573, 1.488, 0.301], [11.012, 7.202, 5.604], [0.567, 0.444, 6.961], [3.183, 4.935, 3.3], [11.093, 5.202, 8.445], [4.631, 1.953, 2.762], [5.017, 9.136, 10.96], [11.02, 10.205, 9.056], [9.286, 8.705, 0.188], [4.171, 4.87, 0.803], [5.6, 0.744, 5.727], [4.181, 10.505, 1.918], [7.93, 6.713, 9.497], [10.317, 1.946, 4.424], [9.136, 2.268, 0.882], [1.615, 2.046, 5.175], [9.139, 6.246, 4.179], [2.32, 2.281, 7.759], [9.173, 0.818, 8.363], [8.652, 7.817, 6.546], [9.839, 10.175, 6.466], [1.855, 6.837, 4.5], [2.414, 10.957, 11.085], [2.252, 7.281, 6.903], [6.527, 5.709, 0.182], [6.203, 3.118, 4.66], [11.072, 3.98, 0.319]], "Si": [[8.301, 2.061, 7.993], [9.465, 6.703, 5.702], [7.469, 5.328, 10.122], [5.936, 2.779, 3.068], [5.729, 4.428, 0.847], [8.451, 9.412, 6.907], [11.144, 10.35, 7.471], [1.957, 1.225, 6.601], [1.217, 8.039, 5.788], [3.291, 6.07, 4.473], [1.237, 0.066, 0.808], [0.214, 2.902, 5.033], [5.516, 8.293, 3.926], [10.556, 8.921, 1.145], [6.201, 2.218, 6.011], [5.734, 10.397, 6.101], [1.076, 3.007, 0.204], [10.224, 4.323, 7.509], [9.498, 3.837, 0.692], [5.768, 3.198, 8.712], [3.349, 6.127, 7.309], [2.88, 4.711, 1.729], [2.795, 3.402, 8.817], [4.402, 9.086, 1.197], [8.227, 1.12, 1.666], [1.936, 7.337, 0.409]]}}, "run_times": ["melt and quench on the learned potential PET-MAD-S 1.6 (with VASP's single points, to correct its pressure), 6 runs (98 to 101 atoms): 6,065 to 8,910 s each on 4 vCPUs (AMD EPYC).", "r²SCAN+rVV10 relaxation in VASP, 6 runs (98 to 101 atoms): 272 to 2,309 s each on 16 vCPUs (AMD EPYC, Intel Xeon).", "r²SCAN response to a field in VASP, 4 runs (98 to 101 atoms): 1,168 to 2,455 s each on 16 vCPUs (AMD EPYC, Intel Xeon).", "r²SCAN response to a field in VASP (again, by damped steps, as the Born charges had missed their sum rule), 2 runs (101 atoms): 1,863 to 2,414 s each on 16 vCPUs (AMD EPYC).", "r²SCAN+rVV10 force constants in VASP, 4 runs (98 to 101 atoms): 621 to 1,215 s each on 16 vCPUs (AMD EPYC, Intel Xeon).", "r²SCAN+rVV10 elastic constants in VASP, 6 runs (98 to 101 atoms): 965 to 2,016 s each on 16 vCPUs (AMD EPYC, Intel Xeon).", "HSE06 levels in VASP, 4 runs (98 to 101 atoms): 299 to 773 s each on 16 vCPUs (AMD EPYC, Intel Xeon).", "r²SCAN optical spectrum in VASP, 4 runs (98 to 101 atoms): 415 to 1,480 s each on 16 vCPUs (AMD EPYC, Intel Xeon)."]}